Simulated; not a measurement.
{"series": "Responses to fields and strains: AlN with 4 X on cation sites, in a cell of 48 formula units, as a film at -1% strain", "what_changes": "the element X", "about": "These values are gathered from the members' own records, and the series may have further members that aren't given here. A pair of members is compared in the methods that have both. The methods disagree on it if two put it in opposite orders, each by more than any stated margin, and it's otherwise too close to tell if one is within that margin. Signs are counted likewise. A percentage is null where the mean size is within the margin. Agreement between methods doesn't show that they're right.", "quantities": [{"quantity": "the wurtzite phase's static permittivity along c", "methods_and_checks": ["DFT, for one domain at 0 K, from structures that the learned potential PET-MAD proposed. Each functional has its own relaxations. Against measurements, the static permittivity of stress-free cells in r²SCAN+rVV10 had errors of −35 to +15% (9 values) in AlN and its alloys."], "members": [{"member": "Sc", "r²SCAN+rVV10": 9.7, "r²SCAN": 9.73, "PBEsol": 10.35, "LDA": 10.1}, {"member": "B", "r²SCAN+rVV10": 9.49, "r²SCAN": 9.54, "PBEsol": 10.01, "LDA": 9.72}, {"member": "Y", "r²SCAN+rVV10": 10.01, "r²SCAN": 10.05, "PBEsol": 10.67, "LDA": 10.41}, {"member": "Gd", "r²SCAN+rVV10": 10.08, "r²SCAN": 10.11, "PBEsol": 10.73, "LDA": 10.47}, {"member": "La", "r²SCAN+rVV10": 11.15, "r²SCAN": 11.18, "PBEsol": 11.91, "LDA": 11.66}, {"member": "Lu", "r²SCAN+rVV10": 9.66, "r²SCAN": 9.7, "PBEsol": 10.3, "LDA": 10.04}, {"member": "In", "r²SCAN+rVV10": 9.28, "r²SCAN": 9.32, "PBEsol": 9.91, "LDA": 9.63}], "agreement": {"margin": 0.05, "all methods": {"on_each_member's_sign": {"agree": 7, "disagree": 0}, "on_each_pair's_order": {"agree": 20, "disagree": 0, "too_close_to_tell": 1}}, "r²SCAN against r²SCAN+rVV10": {"on_each_member's_sign": {"agree": 7, "disagree": 0}, "on_each_pair's_order": {"agree": 20, "disagree": 0, "too_close_to_tell": 1}, "mean_difference": 0.0371, "mean_absolute_difference_as_percent_of_the_mean_size": 0.4, "mean_absolute_difference_in_changes_between_members_as_percent_of_their_mean_size": 1.3}, "PBEsol against r²SCAN+rVV10": {"on_each_member's_sign": {"agree": 7, "disagree": 0}, "on_each_pair's_order": {"agree": 20, "disagree": 0, "too_close_to_tell": 1}, "mean_difference": 0.644, "mean_absolute_difference_as_percent_of_the_mean_size": 6.5, "mean_absolute_difference_in_changes_between_members_as_percent_of_their_mean_size": 11.1}, "LDA against r²SCAN+rVV10": {"on_each_member's_sign": {"agree": 7, "disagree": 0}, "on_each_pair's_order": {"agree": 20, "disagree": 0, "too_close_to_tell": 1}, "mean_difference": 0.38, "mean_absolute_difference_as_percent_of_the_mean_size": 3.8, "mean_absolute_difference_in_changes_between_members_as_percent_of_their_mean_size": 13.4}}}, {"quantity": "the wurtzite phase's e33, in C/m²", "methods_and_checks": ["DFT, for one domain at 0 K, from structures that the learned potential PET-MAD proposed. Each functional has its own relaxations. Against measurements, the constants e of stress-free cells in r²SCAN+rVV10 had errors of −13 to +24% (14 values) in AlN and its alloys."], "members": [{"member": "Sc", "r²SCAN+rVV10": 1.52, "r²SCAN": 1.47, "PBEsol": 1.59, "LDA": 1.66}, {"member": "B", "r²SCAN+rVV10": 1.16, "r²SCAN": 1.1, "PBEsol": 1.29, "LDA": 1.36}, {"member": "Y", "r²SCAN+rVV10": 1.52, "r²SCAN": 1.47, "PBEsol": 1.59, "LDA": 1.66}, {"member": "Gd", "r²SCAN+rVV10": 1.42, "r²SCAN": 1.37, "PBEsol": 1.5, "LDA": 1.56}, {"member": "La", "r²SCAN+rVV10": 1.33, "r²SCAN": 1.28, "PBEsol": 1.42, "LDA": 1.49}, {"member": "Lu", "r²SCAN+rVV10": 1.49, "r²SCAN": 1.44, "PBEsol": 1.55, "LDA": 1.61}, {"member": "In", "r²SCAN+rVV10": 1.27, "r²SCAN": 1.23, "PBEsol": 1.32, "LDA": 1.37}], "agreement": {"margin": 0.015, "all methods": {"on_each_member's_sign": {"agree": 7, "disagree": 0}, "on_each_pair's_order": {"agree": 19, "disagree": 0, "too_close_to_tell": 2}}, "r²SCAN against r²SCAN+rVV10": {"on_each_member's_sign": {"agree": 7, "disagree": 0}, "on_each_pair's_order": {"agree": 20, "disagree": 0, "too_close_to_tell": 1}, "mean_difference": -0.05, "mean_absolute_difference_as_percent_of_the_mean_size": 3.6, "mean_absolute_difference_in_changes_between_members_as_percent_of_their_mean_size": 3.4}, "PBEsol against r²SCAN+rVV10": {"on_each_member's_sign": {"agree": 7, "disagree": 0}, "on_each_pair's_order": {"agree": 20, "disagree": 0, "too_close_to_tell": 1}, "mean_difference": 0.0786, "mean_absolute_difference_as_percent_of_the_mean_size": 5.7, "mean_absolute_difference_in_changes_between_members_as_percent_of_their_mean_size": 17.8}, "LDA against r²SCAN+rVV10": {"on_each_member's_sign": {"agree": 7, "disagree": 0}, "on_each_pair's_order": {"agree": 19, "disagree": 0, "too_close_to_tell": 2}, "mean_difference": 0.143, "mean_absolute_difference_as_percent_of_the_mean_size": 10.3, "mean_absolute_difference_in_changes_between_members_as_percent_of_their_mean_size": 21.8}}}, {"quantity": "the wurtzite phase's d33 with its plane clamped, in pm/V", "methods_and_checks": ["DFT, for one domain at 0 K, from structures that the learned potential PET-MAD proposed. Each functional has its own relaxations. Against measurements, the constants d of stress-free cells in r²SCAN+rVV10 had errors of −22 to +28% (9 values) in AlN and its alloys."], "members": [{"member": "Sc", "r²SCAN+rVV10": 4.25, "r²SCAN": 4.11, "PBEsol": 4.8, "LDA": 4.82}, {"member": "B", "r²SCAN+rVV10": 2.74, "r²SCAN": 2.62, "PBEsol": 3.27, "LDA": 3.29}, {"member": "Y", "r²SCAN+rVV10": 4.32, "r²SCAN": 4.2, "PBEsol": 4.92, "LDA": 4.9}, {"member": "Gd", "r²SCAN+rVV10": 3.97, "r²SCAN": 3.86, "PBEsol": 4.54, "LDA": 4.52}, {"member": "La", "r²SCAN+rVV10": 3.7, "r²SCAN": 3.58, "PBEsol": 4.29, "LDA": 4.29}, {"member": "Lu", "r²SCAN+rVV10": 4.2, "r²SCAN": 4.07, "PBEsol": 4.72, "LDA": 4.7}, {"member": "In", "r²SCAN+rVV10": 3.19, "r²SCAN": 3.08, "PBEsol": 3.54, "LDA": 3.52}], "agreement": {"margin": 0.05, "all methods": {"on_each_member's_sign": {"agree": 7, "disagree": 0}, "on_each_pair's_order": {"agree": 20, "disagree": 0, "too_close_to_tell": 1}}, "r²SCAN against r²SCAN+rVV10": {"on_each_member's_sign": {"agree": 7, "disagree": 0}, "on_each_pair's_order": {"agree": 20, "disagree": 0, "too_close_to_tell": 1}, "mean_difference": -0.121, "mean_absolute_difference_as_percent_of_the_mean_size": 3.2, "mean_absolute_difference_in_changes_between_members_as_percent_of_their_mean_size": 1.8}, "PBEsol against r²SCAN+rVV10": {"on_each_member's_sign": {"agree": 7, "disagree": 0}, "on_each_pair's_order": {"agree": 20, "disagree": 0, "too_close_to_tell": 1}, "mean_difference": 0.53, "mean_absolute_difference_as_percent_of_the_mean_size": 14.1, "mean_absolute_difference_in_changes_between_members_as_percent_of_their_mean_size": 12.6}, "LDA against r²SCAN+rVV10": {"on_each_member's_sign": {"agree": 7, "disagree": 0}, "on_each_pair's_order": {"agree": 20, "disagree": 0, "too_close_to_tell": 1}, "mean_difference": 0.524, "mean_absolute_difference_as_percent_of_the_mean_size": 13.9, "mean_absolute_difference_in_changes_between_members_as_percent_of_their_mean_size": 13.0}}}, {"quantity": "the wurtzite phase's thickness coupling kt², in %", "methods_and_checks": ["DFT, for one domain at 0 K, from structures that the learned potential PET-MAD proposed. Each functional has its own relaxations. Against measurements, the coupling of stress-free cells in r²SCAN+rVV10 had errors of −4 to +94% (7 values) in AlN and its alloys."], "members": [{"member": "Sc", "r²SCAN+rVV10": 7.0, "r²SCAN": 6.6, "PBEsol": 7.7, "LDA": 8.2}, {"member": "B", "r²SCAN+rVV10": 3.6, "r²SCAN": 3.3, "PBEsol": 4.5, "LDA": 4.9}, {"member": "Y", "r²SCAN+rVV10": 6.9, "r²SCAN": 6.5, "PBEsol": 7.7, "LDA": 8.1}, {"member": "Gd", "r²SCAN+rVV10": 5.9, "r²SCAN": 5.6, "PBEsol": 6.7, "LDA": 7.1}, {"member": "La", "r²SCAN+rVV10": 4.7, "r²SCAN": 4.4, "PBEsol": 5.5, "LDA": 5.8}, {"member": "Lu", "r²SCAN+rVV10": 6.8, "r²SCAN": 6.4, "PBEsol": 7.4, "LDA": 7.9}, {"member": "In", "r²SCAN+rVV10": 4.7, "r²SCAN": 4.4, "PBEsol": 5.1, "LDA": 5.4}], "agreement": {"margin": 0.15, "all methods": {"on_each_member's_sign": {"agree": 7, "disagree": 0}, "on_each_pair's_order": {"agree": 18, "disagree": 0, "too_close_to_tell": 3}}, "r²SCAN against r²SCAN+rVV10": {"on_each_member's_sign": {"agree": 7, "disagree": 0}, "on_each_pair's_order": {"agree": 18, "disagree": 0, "too_close_to_tell": 3}, "mean_difference": -0.343, "mean_absolute_difference_as_percent_of_the_mean_size": 6.1, "mean_absolute_difference_in_changes_between_members_as_percent_of_their_mean_size": 3.6}, "PBEsol against r²SCAN+rVV10": {"on_each_member's_sign": {"agree": 7, "disagree": 0}, "on_each_pair's_order": {"agree": 18, "disagree": 0, "too_close_to_tell": 3}, "mean_difference": 0.714, "mean_absolute_difference_as_percent_of_the_mean_size": 12.6, "mean_absolute_difference_in_changes_between_members_as_percent_of_their_mean_size": 12.0}, "LDA against r²SCAN+rVV10": {"on_each_member's_sign": {"agree": 7, "disagree": 0}, "on_each_pair's_order": {"agree": 18, "disagree": 0, "too_close_to_tell": 3}, "mean_difference": 1.11, "mean_absolute_difference_as_percent_of_the_mean_size": 19.7, "mean_absolute_difference_in_changes_between_members_as_percent_of_their_mean_size": 12.6}}}, {"quantity": "the wurtzite phase's C33, in GPa", "methods_and_checks": ["DFT, for one domain at 0 K, from structures that the learned potential PET-MAD proposed. Each functional has its own relaxations. Against measurements, the stiffness of stress-free cells in r²SCAN+rVV10 had errors of −16 to +14% (19 values) in AlN and its alloys."], "members": [{"member": "Sc", "r²SCAN+rVV10": 359.0, "r²SCAN": 358.0, "PBEsol": 331.0, "LDA": 345.0}, {"member": "B", "r²SCAN+rVV10": 423.0, "r²SCAN": 420.0, "PBEsol": 395.0, "LDA": 414.0}, {"member": "Y", "r²SCAN+rVV10": 351.0, "r²SCAN": 350.0, "PBEsol": 324.0, "LDA": 339.0}, {"member": "Gd", "r²SCAN+rVV10": 357.0, "r²SCAN": 356.0, "PBEsol": 329.0, "LDA": 345.0}, {"member": "La", "r²SCAN+rVV10": 358.0, "r²SCAN": 357.0, "PBEsol": 331.0, "LDA": 347.0}, {"member": "Lu", "r²SCAN+rVV10": 355.0, "r²SCAN": 355.0, "PBEsol": 328.0, "LDA": 343.0}, {"member": "In", "r²SCAN+rVV10": 400.0, "r²SCAN": 398.0, "PBEsol": 372.0, "LDA": 391.0}], "agreement": {"margin": 1.5, "all methods": {"on_each_member's_sign": {"agree": 7, "disagree": 0}, "on_each_pair's_order": {"agree": 17, "disagree": 0, "too_close_to_tell": 4}}, "r²SCAN against r²SCAN+rVV10": {"on_each_member's_sign": {"agree": 7, "disagree": 0}, "on_each_pair's_order": {"agree": 18, "disagree": 0, "too_close_to_tell": 3}, "mean_difference": -1.29, "mean_absolute_difference_as_percent_of_the_mean_size": 0.3, "mean_absolute_difference_in_changes_between_members_as_percent_of_their_mean_size": 3.6}, "PBEsol against r²SCAN+rVV10": {"on_each_member's_sign": {"agree": 7, "disagree": 0}, "on_each_pair's_order": {"agree": 18, "disagree": 0, "too_close_to_tell": 3}, "mean_difference": -27.6, "mean_absolute_difference_as_percent_of_the_mean_size": 7.4, "mean_absolute_difference_in_changes_between_members_as_percent_of_their_mean_size": 1.9}, "LDA against r²SCAN+rVV10": {"on_each_member's_sign": {"agree": 7, "disagree": 0}, "on_each_pair's_order": {"agree": 18, "disagree": 0, "too_close_to_tell": 3}, "mean_difference": -11.3, "mean_absolute_difference_as_percent_of_the_mean_size": 3.0, "mean_absolute_difference_in_changes_between_members_as_percent_of_their_mean_size": 7.1}}}]}